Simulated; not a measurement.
{"reaction": "[Sn(C₂HO₄)(H₂O)₃]⁺ ⇌ [Sn(C₂O₄)(H₂O)₂] + H₂O + H⁺", "what": "Loss of a proton from Sn(II) with 1 × oxalate, at a net charge of +1", "ligand": {"name": "oxalate", "as_a_neutral_molecule": "C₂H₂O₄", "SMILES_without_its_movable_protons,_and_with_its_donors_numbered": "[O-:1]C(=[O:2])C([O-:3])=[O:4]"}, "about": "An equilibrium in water at 25 °C and infinite dilution, of the sort that decides what wet etches, cleans and polishes dissolve and keep in solution. A complex here has one central atom, and is given in its lowest form found, with whatever number of bound waters that has. Ions and ligands are crossed to fill series, so many of these species would really precipitate, polymerise or react further, or form too slowly to be seen, and none of that is considered.", "series": ["Loss of a proton from M(II) with 1 × oxalate, at a net charge of +1", "Loss of a proton from Sn(II) with 1 × L, at a net charge of +1", "Loss of a proton from Sn(II) with n × oxalate, at a net charge of +3 − 2n", "Loss of a proton from Sn(II) with 1 × oxalate, at a net charge of q"], "method": {"solvent": "There are two models of the water, both inside a continuum. The fuller one gives each solute 12 explicit outer waters, beyond any that are bound to its centre. The other has no outer waters. The continuum has no hydrogen bonds, and hydrates small or highly charged ions too weakly, so without outer waters a reaction that neutralises charge is often too favourable by many powers of ten.", "structures": "The learned potential OrbMol-v2, with a cheap continuum and corrections from DFT, searched the number of bound waters, the donors, the protons' places, the shape and the conformation. The lowest forms were then relaxed in B3LYP-D4 by PySCF, in C-PCM water with SMD's radii, with def2-SVP on H to F, def2-TZVP on heavier atoms (less the main groups' f functions), and diffuse functions on N, chalcogens and halogens. They were ranked by their free energy in ωB97M-V, the main method, less 8 kJ/mol for each bound water, which is our estimate of its gain from outer waters. The lowest was given outer waters, as were any close second and any likely form with one or two more bound waters, which may last only among outer ones. The lowest of those was then taken, by that method and the potential's vibrations, or by DFT's own where those were in doubt. It's used in every method. The model with no outer waters uses the form from which that cluster was begun, which needn't be its own lowest. Except under its clusters, a species is described below as it is with no outer waters.", "outer_waters": "The learned potential searched about 250 arrangements of the outer waters on that form, and B3LYP-D4 relaxed the whole of the likeliest cluster in which the solute keeps its protons and ligands. Its vibrations are from one-sided differences of DFT's forces, less the potential's estimate of their anharmonic error. A solute X has the chemical potential of X(H₂O)₁₂, less that of (H₂O)₁₂ at a twelfth of the liquid's concentration. One minimum so stands for the liquid's many arrangements. Bound waters may come off as it relaxes, which leaves more than 12 outer ones, and those further ones are subtracted at water's own chemical potential. The solute's conformation isn't searched again among the waters, so it may keep an inner hydrogen bond that they would really open. A free ligand, or an ion with only water's ligands, usually has the mean of two or three independent searches. Any CCSD(T) value with outer waters is ωB97M-V's, plus what CCSD(T) changes in the reaction without them, in which each proton is for this counted as H₃O⁺ less H₂O. There is none if a species has another form among the waters.", "free_energies": "All methods share the terms for nuclear motion: a rigid rotor with B3LYP-D4's unscaled harmonic vibrations, from differences of its forces, with Grimme's free-rotor entropy for modes under about 100 cm⁻¹. Small imaginary wavenumbers, which waters' nearly free turns often give, count as real. The terms include the spin's multiplicity and the symmetry number, which for a complex and its clusters is that of its donors on the nearest ideal polyhedron, halved if it's chiral and its ligand isn't. A linear complex has the whole molecule's, if that is larger. Other forms, conformers and orbital degeneracy aren't counted. Solutes are at 1 mol/L, and water is the pure liquid.", "energies": "Final energies are single points by PySCF, in the def2-TZVPD basis with density fitting, in SMD's continuum of water at 25 °C, with SMD18's radii for Br and I and at least 2 Å for each metal. Elements past Kr have def2's scalar-relativistic core potentials, and there is no other relativity, no spin–orbit coupling and no counterpoise correction. The second continuum is C-PCM, with 1.2 times the van der Waals radii (1.32 Å for H, and at least 2.4 Å for metals) and no surface tensions. The values in a vacuum are on the same structures. There most ions with two or more negative charges don't bind their last electrons, which only the basis holds in. CCSD(T) is a composite estimate of its basis limit in a vacuum, with ωB97M-V's solvation energy added: Hartree–Fock in quadruple zeta, MP2's correlation extrapolated from triple and quadruple zeta (both by PySCF), and Psi4's DLPNO-CCSD(T) less its local MP2 in triple zeta, with its normal cut-offs, but for a tight one on pairs and looser ones on triples. The bases are jun-cc-pV(n+d)Z for H, B to F and Al to Cl, cc-pwCVnZ for the d block, and aug-cc-pwCVnZ less its highest diffuse shell for the heavier p block, with core potentials from Cu on. The d block's outer cores and the heavier p block's d shells are correlated, and other cores are frozen. On 14 small reactions of ours, the local approximation was 0.014 eV (0.6% of their mean size) from canonical CCSD(T) on average, and at most 0.04 eV (3%), and bound every complex a little too weakly.", "water": "With outer waters, a water molecule's chemical potential is the step from (H₂O)₁₂ to (H₂O)₁₃, by the means of about 16 searches of each. Without them, it's that of one molecule in the continuum, at 55.34 mol/L.", "protons": "With outer waters, the proton's chemical potential is calculated, as the step from (H₂O)₁₂ to H⁺(H₂O)₁₂. Without them it isn't calculated: its hydration free energy is −1112.5 kJ/mol, which Tissandier and colleagues derived from measurements (as given by Kelly, Cramer and Truhlar, J. Phys. Chem. B 111, 408).", "properties": "Charges, spins and Wiberg's bond orders are of ωB97M-V's orbitals in SMD, in intrinsic atomic orbitals that are built on the free atoms' Hartree–Fock orbitals. The frontier levels are that calculation's too, where the lowest empty one is often a diffuse state, and the dipole is about the centre of mass.", "tests": "Of 464 species that were searched again with twice the starts, 13 came out over 14 kJ/mol lower with outer waters, which is 2.5 powers of ten in a constant, and 13 as much higher. The largest fall was 25 kJ/mol. Of 925 searches of outer waters on ions that had several, 1 ended over 25 kJ/mol above their middle one, or the lower of two. Such a stray is left out, but wouldn't be noticed in a complex with a ligand, which nearly always has only one. In 189 reactions with no outer waters, ωB97M-V/def2-QZVPPD was 2.9 kJ/mol from the main method on average (4.2% of their free energies' mean size). In 189 reactions with no outer waters, ωB97M-V by Psi4 was 0.9 kJ/mol from the main method on average (1.3% of their free energies' mean size).", "runs": "The runs below include those on rival forms, whose warnings needn't apply to the forms that are used."}, "results": [{"model": "with 12 outer waters", "equation": "[Sn(C₂HO₄)(H₂O)₃]⁺ ⇌ [Sn(C₂O₄)(H₂O)₂] + H₂O + H⁺", "known_error": "Against 183 pKa values of complexes and oxoacids that were measured, or follow from measured constants, ωB97M-V's values with 12 outer waters were 1.6 powers of ten off on average (26% of their mean size), with a mean error of −0.3. The other methods' average misses were: PBE0-D3(BJ) 2.2, r²SCAN-D4 2.6, CCSD(T) 2.1 (on 81). Between like-charged cases that differ only in the ion or the ligand, the 1548 changes were off by 55% of their measured mean size, and 90% of the 1221 of a power of ten or more had the right sign. Within one oxidation state, the 563 changes were off by 80% of their measured mean size, and 85% of the 362 of a power of ten or more had the right sign. The check of ωB97M-V, whose marks were 2 powers of ten, 50% and 85%, was missed. For the 50 with this case's charges, the mean error was −0.1, with a standard deviation of 2.5. For the 5 with this ion, the mean error was −0.6, with a standard deviation of 1.8. Too few have this ligand to give an error for those.", "scatter": "Independent searches of one solute's outer waters scatter by about 6 kJ/mol, which here is a standard deviation of about 1.4 in the value.", "pKa": {"ωB97M-V": -1.0, "PBE0-D3(BJ)": -3.2, "r²SCAN-D4": -2.0, "CCSD(T)": -2.6}, "agreement": "The 4 methods agree in sign, and span 2.2, or 220% of ωB97M-V's value. They share the structures and the model of the water, whose errors aren't in that spread."}, {"model": "with no outer waters", "equation": "[Sn(C₂HO₄)(H₂O)₃]⁺ ⇌ [Sn(C₂O₄)(H₂O)₂] + H₂O + H⁺", "known_error": "Against 184 pKa values of complexes and oxoacids that were measured, or follow from measured constants, ωB97M-V's values with no outer waters were 3.7 powers of ten off on average (61% of their mean size), with a mean error of −1.6. The other methods' average misses were: PBE0-D3(BJ) 3.7, r²SCAN-D4 3.6, LC-ωPBE-D3(BJ) 3.8, CCSD(T) 4.3 (on 98). Between like-charged cases that differ only in the ion or the ligand, the 1583 changes were off by 91% of their measured mean size, and 87% of the 1256 of a power of ten or more had the right sign. Within one oxidation state, the 564 changes were off by 118% of their measured mean size, and 85% of the 363 of a power of ten or more had the right sign. The check of ωB97M-V, whose marks were 2 powers of ten, 50% and 85%, was missed. For the 50 with this case's charges, the mean error was −2.6, with a standard deviation of 3.1. For the 5 with this ion, the mean error was −3.4, with a standard deviation of 1.6. Too few have this ligand to give an error for those.", "pKa": {"ωB97M-V": -7.0, "PBE0-D3(BJ)": -4.6, "r²SCAN-D4": -5.0, "LC-ωPBE-D3(BJ)": -5.6, "CCSD(T)": -6.9}, "agreement": "The 5 methods agree in sign, and span 2.4, or 34% of ωB97M-V's value. They share the structures and the model of the water, whose errors aren't in that spread.", "in_another_continuum": {"ωB97M-V in C-PCM": -6.8}}], "free_energy's_parts_kJ_per_mol": {"ωB97M-V energy in a vacuum": 1015.7, "ωB97M-V SMD solvation": 130.5, "the protons' cited hydration": -1112.5, "B3LYP-D4 nuclear motion, with spin and symmetry": -73.6, "total with no outer waters": -40.0, "ωB97M-V change to the model with outer waters": 34.2, "total with 12 outer waters": -5.8}, "species": [{"species": "[Sn(C₂HO₄)(H₂O)₃]⁺", "spin": "singlet", "coordination_number": 5, "shape": "irregular, and nearest to square pyramidal", "bonds_to_the_centre": [{"donor": "carboxyl O of C₂HO₄", "B3LYP-D4_lengths_Å": [2.34, 2.398], "ωB97M-V_bond_orders": [0.33, 0.26]}, {"donor": "H₂O", "B3LYP-D4_lengths_Å": [2.475, 2.482, 2.509], "ωB97M-V_bond_orders": [0.26, 0.26, 0.24]}], "ωB97M-V_charges_e": {"Sn": 1.22, "C₂HO₄": -0.63, "H₂O, on average": 0.14}, "the_ligands'_movable_protons_are_on": {"carboxyl O": 1}, "most_positive_proton": {"on": "O", "ωB97M-V_charge_e": 0.447, "B3LYP-D4_bond_length_Å": 0.983}, "ωB97M-V_levels_eV": {"highest filled": -10.009, "lowest empty": 0.221}, "ωB97M-V_dipole_D": 14.16, "ωB97M-V_SMD_solvation_energy_kJ_per_mol": -352.9, "CCSD_T1_diagnostic": 0.0156, "B3LYP-D4_zero_point_energy_kJ_per_mol": 286.1, "symmetry_number": 1, "searched": {"relaxations by the learned potential": 220, "constitutions ranked by DFT": 31, "forms that DFT began to relax": 9}, "other_forms": [{"form": "[Sn(C₂HO₄)(H₂O)₄]⁺", "spin": "singlet", "shape": "pentagonal pyramidal", "donors": {"carboxyl O of C₂HO₄": 2, "H₂O": 4}, "the_ligands'_movable_protons_are_on": {"carboxyl O": 1}, "free_energy_above_it_with_no_outer_waters_kJ_per_mol": {"ωB97M-V": 7.1, "PBE0-D3(BJ)": 8.3, "r²SCAN-D4": 5.8, "LC-ωPBE-D3(BJ)": 10.1}}, {"form": "[Sn(C₂HO₄)(H₂O)₂]⁺", "spin": "singlet", "shape": "seesaw", "donors": {"carboxyl O of C₂HO₄": 2, "H₂O": 2}, "the_ligands'_movable_protons_are_on": {"carboxyl O": 1}, "free_energy_above_it_with_no_outer_waters_kJ_per_mol": {"ωB97M-V": -4.1, "PBE0-D3(BJ)": -4.9, "r²SCAN-D4": -1.9, "LC-ωPBE-D3(BJ)": -8.4}}], "B3LYP-D4_atoms_Å": "Sn 0.000 0.000 0.000; O -1.047 0.783 2.011; C -0.795 1.944 2.321; O -1.289 2.495 3.390; C 0.137 2.823 1.440; O 0.581 2.229 0.413; O 0.342 3.976 1.824; O 1.586 -0.447 1.856; O -1.399 -1.828 0.998; O -2.192 0.957 -0.639; H -1.021 -2.711 0.847; H 1.175 -0.516 2.735; H -2.864 0.921 0.063; H 2.086 -1.273 1.741; H -1.517 -1.762 1.961; H -0.965 3.421 3.451; H -2.591 0.501 -1.400", "its_clusters_with_outer_waters": [{"hydrogen_bonds_given_to_the_outer_waters": 7, "hydrogen_bonds_taken_from_them": 5, "ωB97M-V_charge_on_them_e": 0.44, "B3LYP-D4_bonds_to_the_centre_Å": {"carboxyl O of C₂HO₄": [2.331, 2.381], "H₂O": [2.414, 2.484, 2.495]}, "ωB97M-V_chemical_potential_less_that_with_no_outer_waters_kJ_per_mol": -14.5}], "the_first_cluster's_B3LYP-D4_atoms_Å": "Sn 0.000 0.000 0.000; O -1.065 0.466 2.020; C -0.863 1.551 2.584; O -1.373 1.786 3.738; C 0.005 2.619 1.851; O 0.477 2.209 0.750; O 0.153 3.730 2.368; O 1.388 -0.967 1.835; O -1.180 -2.100 0.604; O -2.170 0.821 -0.664; H -2.142 -2.173 0.372; H 0.784 -1.502 2.415; H -2.844 0.684 0.050; H 1.984 -1.623 1.386; H -1.083 -2.273 1.577; H -1.216 2.718 4.237; H -2.466 0.236 -1.408; O 2.118 1.131 3.507; H 2.123 0.759 4.400; H 1.918 0.367 2.922; O -3.764 -2.173 -0.224; H -4.236 -3.015 -0.307; H -3.575 -1.859 -1.142; O 0.478 -3.557 -0.974; H 0.293 -4.509 -0.986; H -0.181 -3.162 -0.349; O -1.281 5.884 3.373; H -0.831 5.242 2.786; H -2.145 6.043 2.962; O -0.467 -2.165 -3.183; H -0.482 -2.746 -3.959; H -0.110 -2.719 -2.449; O -0.497 -2.370 3.184; H -0.277 -3.244 3.585; H -0.969 -1.842 3.874; O 2.780 -2.757 0.355; H 2.016 -3.138 -0.141; H 3.181 -3.506 0.821; O 0.157 -4.811 4.280; H 1.108 -4.992 4.222; H -0.260 -5.559 3.824; O -1.759 -0.787 5.058; H -1.731 0.117 4.689; H -2.704 -0.988 5.146; O -2.848 -1.050 -2.527; H -3.349 -0.859 -3.333; H -2.001 -1.483 -2.818; O -1.170 3.832 5.122; H -1.904 3.786 5.756; H -1.310 4.662 4.594; O -3.911 0.106 1.352; H -4.000 -0.770 0.916; H -3.170 -0.003 1.971"}, {"species": "[Sn(C₂O₄)(H₂O)₂]", "spin": "singlet", "coordination_number": 4, "shape": "distorted seesaw", "opposite_each_other": ["H₂O and H₂O"], "bonds_to_the_centre": [{"donor": "carboxyl O of C₂O₄", "B3LYP-D4_lengths_Å": [2.194, 2.201], "ωB97M-V_bond_orders": [0.43, 0.42]}, {"donor": "H₂O", "B3LYP-D4_lengths_Å": [2.502, 2.513], "ωB97M-V_bond_orders": [0.24, 0.24]}], "ωB97M-V_charges_e": {"Sn": 1.21, "C₂O₄": -1.47, "H₂O, on average": 0.13}, "most_positive_proton": {"on": "O", "ωB97M-V_charge_e": 0.43, "B3LYP-D4_bond_length_Å": 0.972}, "ωB97M-V_levels_eV": {"highest filled": -10.072, "lowest empty": 0.564}, "ωB97M-V_dipole_D": 15.83, "ωB97M-V_SMD_solvation_energy_kJ_per_mol": -191.6, "CCSD_T1_diagnostic": 0.0166, "B3LYP-D4_zero_point_energy_kJ_per_mol": 191.6, "symmetry_number": 2, "searched": {"relaxations by the learned potential": 220, "constitutions ranked by DFT": 31, "forms that DFT began to relax": 9}, "other_forms": [{"form": "[Sn(C₂O₄)(H₂O)₃]", "spin": "singlet", "shape": "square pyramidal", "donors": {"carboxyl O of C₂O₄": 2, "H₂O": 3}, "free_energy_above_it_with_no_outer_waters_kJ_per_mol": {"ωB97M-V": 7.3, "PBE0-D3(BJ)": 8.4, "r²SCAN-D4": 4.8, "LC-ωPBE-D3(BJ)": 11.3}}, {"form": "[Sn(C₂O₄)(H₂O)]", "spin": "singlet", "shape": "trigonal pyramidal", "donors": {"carboxyl O of C₂O₄": 2, "H₂O": 1}, "free_energy_above_it_with_no_outer_waters_kJ_per_mol": {"ωB97M-V": 4.3, "PBE0-D3(BJ)": 3.0, "r²SCAN-D4": 6.0, "LC-ωPBE-D3(BJ)": 1.6}}], "B3LYP-D4_atoms_Å": "Sn 0.000 0.000 0.000; O 0.520 2.060 -0.573; C 0.333 2.981 0.312; O 0.569 4.175 0.151; C -0.243 2.485 1.686; O -0.449 3.296 2.584; O -0.462 1.216 1.767; O 2.248 0.115 1.092; O -2.307 0.816 -0.573; H 2.942 -0.350 0.595; H 2.577 1.024 1.201; H -2.612 0.517 -1.447; H -2.380 1.785 -0.595", "forms_compared_with_outer_waters": {"about": "Each is from its own search, and as DFT left it. Their free energies are by ωB97M-V and the learned potential's vibrations, and are unsure by about 10 kJ/mol. ", "forms": [{"form": "[Sn(C₂O₄)(H₂O)₂]", "spin": "singlet", "shape": "seesaw", "donors": {"carboxyl O of C₂O₄": 2, "H₂O": 2}, "free_energy_kJ_per_mol": 0}, {"form": "[Sn(C₂O₄)(H₂O)₃]", "spin": "singlet", "shape": "square pyramidal", "donors": {"carboxyl O of C₂O₄": 2, "H₂O": 3}, "free_energy_kJ_per_mol": 12}]}, "its_clusters_with_outer_waters": [{"hydrogen_bonds_given_to_the_outer_waters": 4, "hydrogen_bonds_taken_from_them": 4, "ωB97M-V_charge_on_them_e": 0.07, "B3LYP-D4_bonds_to_the_centre_Å": {"carboxyl O of C₂O₄": [2.218, 2.218], "H₂O": [2.418, 2.456]}, "ωB97M-V_chemical_potential_less_that_with_no_outer_waters_kJ_per_mol": 3.6}], "the_first_cluster's_B3LYP-D4_atoms_Å": "Sn 0.000 0.000 0.000; O 0.700 1.951 -0.789; C 0.374 3.004 -0.134; O 0.728 4.153 -0.409; C -0.550 2.768 1.107; O -1.026 3.736 1.700; O -0.747 1.536 1.415; O 1.885 0.286 1.487; O -2.086 0.761 -1.049; H 2.618 -0.366 1.371; H 2.334 1.191 1.485; H -2.184 0.328 -1.933; H -2.854 0.448 -0.501; O 0.933 -0.016 4.034; H 1.293 0.073 3.116; H 1.650 -0.407 4.555; O -1.419 -1.431 4.152; H -1.340 -2.216 3.588; H -0.537 -0.987 4.097; O -4.112 -0.057 0.584; H -4.243 -1.015 0.527; H -3.718 0.097 1.481; O -2.835 0.586 2.919; H -2.089 0.964 2.398; H -2.421 -0.182 3.384; O 2.200 4.129 3.487; H 1.492 3.631 3.966; H 1.747 4.796 2.924; O 0.404 2.591 4.920; H -0.543 2.759 4.703; H 0.574 1.670 4.618; O 4.101 -1.324 1.312; H 4.363 -1.666 0.442; H 4.128 -2.093 1.903; O 3.220 2.545 1.525; H 4.068 2.143 1.820; H 2.895 3.105 2.276; O -2.193 -0.418 -3.523; H -3.083 -0.530 -3.893; H -1.832 -1.318 -3.482; O 1.135 5.984 1.674; H 0.922 5.381 0.925; H 1.873 6.525 1.355; O 5.475 1.012 2.113; H 5.065 0.149 1.883; H 5.712 0.934 3.050; O -2.235 3.114 4.132; H -2.594 2.225 3.934; H -1.886 3.406 3.259"}], "run_times": ["a search by a learned potential (OrbMol-v2, with a cheap continuum), with single points and forces by B3LYP-D4 in C-PCM water in PySCF, 2 runs (19 to 20 atoms): 298 to 491 s each on 16 vCPUs (AMD EPYC, Intel Xeon).", "relaxation of the likeliest forms by B3LYP-D4 in C-PCM water, in PySCF, 2 runs (19 to 20 atoms): 578 to 641 s each on 8 vCPUs (AMD EPYC).", "a search by a learned potential (OrbMol-v2, with a cheap continuum), with single points by B3LYP-D4 in C-PCM water in PySCF (3 atoms): 18 s on 8 vCPUs (AMD EPYC).", "relaxation of the likeliest forms by B3LYP-D4 in C-PCM water, in PySCF (3 atoms): 17 s on 4 vCPUs (AMD EPYC).", "vibrations by B3LYP-D4 in C-PCM water, in PySCF, 2 runs (3 to 10 atoms): 5 to 260 s each on 4 vCPUs (AMD EPYC, Intel Xeon).", "def2-TZVPD single points in PySCF, in four functionals in SMD water, and in ωB97M-V also in C-PCM and a vacuum, 9 runs (3 to 20 atoms): 11 to 779 s each on 4 vCPUs (AMD EPYC, Intel Xeon).", "vibrations by B3LYP-D4 in C-PCM water, in PySCF, 5 runs (13 to 20 atoms): 151 to 408 s each on 16 vCPUs (AMD EPYC, Intel Xeon).", "a search of outer waters by a learned potential (OrbMol-v2, with a cheap continuum), 4 runs (49 to 56 atoms): 658 to 780 s each on 32 vCPUs (AMD EPYC, Intel Xeon).", "relaxation with outer waters by B3LYP-D4 in C-PCM water, in PySCF, 4 runs (49 to 56 atoms): 850 to 2,226 s each on 16 vCPUs (AMD EPYC).", "def2-TZVPD single points in PySCF, in three functionals in SMD water, 3 runs (52 to 56 atoms): 961 to 1,200 s each on 32 vCPUs (AMD EPYC, Intel Xeon).", "vibrations with outer waters by B3LYP-D4 in C-PCM water, in PySCF, 4 runs (49 to 53 atoms): 1,623 to 3,635 s each on 32 vCPUs (AMD EPYC, Intel Xeon).", "def2-TZVPD single points in PySCF, in three functionals in SMD water (49 atoms): 855 s on 16 vCPUs (AMD EPYC)."]}